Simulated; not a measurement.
{"formula": "Ag4In", "space_group": "Fdd2", "property": "Bader charges", "method": {"name": "r²SCAN, with Bader's analysis of the density", "program": "our DFT code", "known_error": "In our tests on over 100 crystals, our DFT code's and VASP's mean charges of an element differed by 0.01 e in the median, and by about 0.3 e at most, in perchlorates, where our DFT code's match a calculation with all the electrons."}, "notes": ["A Bader charge is not an oxidation state: in a salt it's usually smaller, and in an alloy it also counts how the atoms share the space.", "Our own script averages the atoms' charges, and gives any maximum of the density on a bond between two like atoms of a non-metal or metalloid to those atoms.", "Electrons between the atoms, as in an electride, count as an atom's unless the density has a maximum there.", "The remaining notes are on the crystal's structure and ground state.", "Another structure of this formula, one from Alexandria in space group I4/m, lies 15 meV per atom below the crystal."], "structure": {"cell": {"a": 9.883, "b": 14.086, "c": 5.241}, "sites": [["Ag", "16b", 0.0257, 0.2035, 0], ["Ag", "16b", 0.0412, 0.0989, 0.5385], ["In", "8a", 0, 0, 0.0643]], "relaxed_in": "r²SCAN", "starting_structure": "a calculated one from the Alexandria database"}, "values": {"mean_charges_e": {"Ag": -0.11, "In": 0.44}, "mean_basin_volumes_Å3": {"Ag": 18.2, "In": 18.6}}, "ground_state": {"method": "r²SCAN", "program": "our DFT code", "energy_above_hull_meV_per_atom": 17, "magnetic_order": "none"}, "run_times": {"this_property": ["Our DFT code, r²SCAN single point with Bader charges (10 atoms, 500 k-points): 63 s on 4 vCPUs (Intel Xeon)."]}}